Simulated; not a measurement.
{"material": "amorphous SiO₂/largely crystalline HfO₂ with an oxide layer of 75% Ca and 25% La", "family": "dipole layers between amorphous silica and largely crystalline hafnia", "design": {"dopant": "La", "codopant": "Ca", "share": 75}, "added_cations_1e14_per_cm2": {"Ca": 5.44, "La": 1.81}, "method": "Learned potentials made this structure. NEP89 quenched the two films, and PET-MAD relaxed them, and then, with every mass set to 25 u, melted the middle of the stack at 5000 K, held it at 3200 K for 4.5 ps, cooled it to 1400 K in 9 ps and then to 100 K, and relaxed it. r²SCAN at 500 eV (PAW, Γ point, dipole correction) then relaxed it for up to 12 steps, towards 0.12 eV/Å. Atoms tagged 0 stayed where the potentials put them, and those tagged 2 moved as one body. The undoped stacks' and crystalline oxides' values were calculated beforehand in the DFT code, with the same PAW files. A threshold shift is the vacuum step of a blank, which is the same stack with a layer of HfO₂, less this stack's.", "check_against_measurements": "This method missed its check: for six elements, differences between mean shifts were 0.32 V off, where 0.25 was allowed and predicting no change gives 0.44. That supports a large change's direction, and not its size. The other quantities are unchecked. No measured shift was compared for Ca.", "limits": "There is no silicon channel, gate metal or fixed charge, and the layer was put at the interface by hand. The potentials have no explicit long-range electrostatics. PET-MAD's energies favour large dipoles more than r²SCAN's do, so it probably exaggerates differences between layers. The slab's free faces can set its gap. The melt's height is fixed by an assumed volume for each oxide, which the added thickness mostly repeats.", "note": "This is one small glass. Its step scatters from glass to glass by 0.6 to 1.2 V, depending on the layer, so only the mean of many is a prediction. A state's shares are as the DFT code divides it among the atoms, and another division would give other shares.", "zero_of_the_shifts": "The blank only adds HfO₂ to HfO₂, which should shift nothing, yet its vacuum step lies 0.26 ± 0.05 V from that of the stack with no layer, for an unknown cause. So the zero of these shifts is unsure by about that much, and those from the blank were mostly more negative than the measured ones.", "threshold_shift_of_all_cells_V": {"mean": -0.811, "standard_error": 0.077, "cells": 128, "mean_from_the_stack_with_no_layer": -0.547}, "r2SCAN": {"vacuum_step_hafnia_less_silica_eV": -1.906, "slab_gap_eV": 3.794, "highest_filled_state_shares": {"O": 0.94, "Si": 0.04, "Hf": 0.0, "Ca": 0.02, "La": 0.0}, "lowest_empty_state_shares": {"O": 0.41, "Si": 0.0, "Hf": 0.58, "Ca": 0.0, "La": 0.0}, "threshold_shift_V": 1.11, "largest_force_left_eV_per_angstrom": 0.088, "dopants": {"Ca": {"effective_coordination_number": 4.21, "oxygen_bond_angstrom": 2.303, "share_of_its_oxygens_on_Si": 0.68, "share_of_its_oxygens_on_Hf": 0.32}, "La": {"effective_coordination_number": 4.22, "oxygen_bond_angstrom": 2.356, "share_of_its_oxygens_on_Si": 0.73, "share_of_its_oxygens_on_Hf": 0.27}}, "Si_O_Si_bridges": 40, "oxygens_on_one_Si": 16, "O_O_bonds": 0}, "structure_from_the_learned_potentials": {"cell_angstrom": [10.5, 10.5, 29.0], "elements": "O Si O O Si O O O Si O O O Si Si O O Si O O Si Si Si O O O O O O O Si Si O O Si O Si Si O Si O O O O O O O Si O O Si O Si O Si O Si O O O Si O O O Si O O Si Si O O O O O O Hf O O Hf O Hf O Hf O O Hf O O O O O O Hf O O Hf Hf O O Hf O Hf O O O O O O Hf Hf Hf O Hf O Hf Hf O Hf O O O O Hf O O O Hf Hf O O Hf O O O Hf O O Hf O O O Hf O O O Ca La Ca Ca O La O Ca O O Ca O O Ca O O O", "tags": "11101001111001111000000001101101110011010000100011111010011010010000101122212222121121212211212111112211211111222112112211221221122212111222122111111111111111111", "positions_angstrom": [[0.579, 8.491, 12.652], [2.692, 8.804, 16.743], [5.987, 6.159, 9.246], [5.727, 4.44, 7.414], [4.596, 8.482, 11.59], [9.86, 3.636, 6.015], [4.069, 10.345, 7.753], [7.722, 7.885, 10.676], [9.056, 1.318, 15.603], [6.835, 3.736, 9.704], [4.451, 7.993, 10.087], [3.89, 1.062, 5.411], [5.192, 7.603, 6.199], [6.091, 0.491, 12.24], [0.924, 4.746, 10.108], [3.241, 5.777, 9.256], [1.597, 5.978, 9.401], [2.062, 2.992, 5.763], [9.553, 6.292, 6.173], [6.739, 4.906, 8.572], [4.602, 10.347, 6.208], [10.162, 10.208, 6.64], [0.714, 2.523, 7.951], [4.682, 3.587, 5.326], [3.867, 2.398, 7.669], [2.334, 9.14, 15.266], [2.008, 1.355, 12.449], [0.279, 1.008, 5.843], [8.721, 1.958, 9.359], [8.57, 8.713, 9.5], [3.622, 2.554, 6.05], [1.468, 7.285, 10.405], [5.423, 0.928, 13.614], [7.384, 8.284, 12.21], [6.201, 0.14, 6.376], [4.479, 6.776, 9.042], [1.705, 8.395, 11.53], [0.668, 1.593, 10.362], [4.22, 1.172, 8.695], [3.317, 1.339, 10.005], [7.399, 4.626, 5.438], [4.439, 8.884, 5.501], [8.222, 4.952, 7.886], [5.248, 6.187, 5.404], [5.837, 1.394, 9.026], [1.017, 6.368, 7.88], [5.783, 4.693, 5.822], [9.318, 7.638, 8.508], [3.173, 8.252, 12.32], [8.509, 3.501, 13.593], [5.812, 7.738, 12.438], [2.08, 0.89, 10.92], [7.552, 1.132, 16.269], [8.778, 4.847, 6.339], [7.341, 9.914, 12.427], [7.301, 9.563, 6.878], [8.658, 9.953, 6.099], [9.22, 2.526, 12.51], [4.947, 10.066, 11.5], [10.303, 7.266, 7.264], [6.811, 1.619, 11.323], [10.142, 0.188, 8.195], [4.367, 7.405, 7.569], [7.103, 2.136, 9.792], [7.586, 9.566, 8.481], [0.325, 8.695, 6.61], [10.347, 1.604, 8.962], [0.586, 2.57, 6.335], [9.147, 2.868, 15.026], [6.732, 8.081, 6.476], [9.423, 9.684, 10.429], [1.842, 9.82, 10.738], [8.844, 9.436, 21.659], [5.345, 6.714, 21.858], [1.846, 8.188, 23.244], [8.793, 5.243, 17.986], [3.587, 1.792, 23.668], [0.092, 0.351, 22.138], [5.338, 4.184, 21.662], [0.092, 5.6, 22.145], [1.95, 5.162, 17.952], [5.347, 8.187, 23.249], [1.319, 4.579, 13.902], [2.478, 10.122, 17.773], [7.093, 0.35, 22.145], [3.552, 0.084, 20.026], [7.091, 1.789, 23.673], [3.691, 2.842, 19.538], [0.095, 9.483, 23.611], [1.843, 6.713, 21.856], [0.077, 2.852, 19.891], [8.812, 3.987, 19.594], [1.842, 1.464, 21.852], [6.96, 6.904, 16.068], [8.839, 2.936, 23.249], [1.845, 9.17, 19.587], [0.083, 8.071, 19.649], [7.042, 0.015, 20.032], [7.117, 1.348, 18.368], [5.281, 5.505, 18.028], [1.839, 2.936, 23.245], [7.098, 9.483, 23.621], [0.121, 6.086, 16.125], [8.842, 10.484, 18.213], [3.594, 7.044, 23.668], [5.376, 0.107, 18.024], [3.57, 5.313, 20.028], [5.402, 3.981, 19.505], [10.467, 1.414, 18.432], [3.515, 6.481, 18.309], [0.091, 1.789, 23.669], [3.593, 5.6, 22.143], [8.844, 6.714, 21.857], [3.703, 1.45, 17.936], [1.868, 3.86, 19.569], [8.842, 1.467, 21.856], [0.007, 6.526, 18.067], [8.888, 7.813, 17.779], [3.597, 9.486, 23.62], [0.096, 7.041, 23.672], [1.76, 2.37, 18.054], [8.745, 9.031, 19.503], [5.35, 9.434, 21.663], [5.343, 1.463, 21.859], [7.101, 5.341, 19.962], [8.846, 8.187, 23.246], [7.092, 5.599, 22.146], [0.104, 5.355, 19.887], [3.62, 8.002, 19.662], [3.592, 0.35, 22.142], [7.082, 4.232, 23.623], [1.849, 9.435, 21.658], [9.022, 5.021, 13.435], [5.339, 2.938, 23.248], [6.826, 8.072, 19.214], [0.333, 0.092, 19.945], [5.231, 9.36, 19.583], [8.833, 4.186, 21.665], [7.097, 7.04, 23.674], [1.839, 4.185, 21.662], [7.179, 6.475, 17.954], [0.085, 4.232, 23.619], [3.588, 4.235, 23.62], [7.052, 2.788, 19.856], [5.788, 2.312, 15.341], [9.825, 0.171, 12.349], [0.071, 6.59, 13.888], [0.688, 3.659, 11.946], [6.916, 3.633, 13.899], [0.903, 3.878, 15.824], [1.738, 7.8, 17.747], [8.081, 8.84, 15.704], [8.242, 7.749, 13.454], [8.823, 2.559, 18.123], [3.196, 0.376, 14.187], [4.087, 7.979, 16.997], [10.472, 1.314, 16.405], [6.986, 5.926, 14.084], [3.646, 1.732, 15.992], [9.135, 0.071, 14.583], [5.561, 2.665, 17.79]]}, "structure_after_r2SCAN": {"cell_angstrom": [10.5, 10.5, 29.0], "elements": "O Si O O Si O O O Si O O O Si Si O O Si O O Si Si Si O O O O O O O Si Si O O Si O Si Si O Si O O O O O O O Si O O Si O Si O Si O Si O O O Si O O O Si O O Si Si O O O O O O Hf O O Hf O Hf O Hf O O Hf O O O O O O Hf O O Hf Hf O O Hf O Hf O O O O O O Hf Hf Hf O Hf O Hf Hf O Hf O O O O Hf O O O Hf Hf O O Hf O O O Hf O O Hf O O O Hf O O O Ca La Ca Ca O La O Ca O O Ca O O Ca O O O", "tags": "11101001111001111000000001101101110011010000100011111010011010010000101122212222121121212211212111112211211111222112112211221221122212111222122111111111111111111", "positions_angstrom": [[0.655, 8.485, 12.668], [3.007, 8.893, 16.725], [5.981, 6.148, 9.254], [5.727, 4.44, 7.414], [4.636, 8.458, 11.59], [9.86, 3.636, 6.015], [4.069, 10.345, 7.753], [7.708, 7.901, 10.645], [9.304, 1.372, 15.586], [6.837, 3.734, 9.705], [4.505, 8.019, 10.068], [3.89, 1.062, 5.411], [5.192, 7.603, 6.199], [6.14, 0.492, 12.254], [0.943, 4.746, 10.099], [3.241, 5.79, 9.275], [1.597, 5.986, 9.392], [2.062, 2.992, 5.763], [9.553, 6.292, 6.173], [6.739, 4.906, 8.572], [4.602, 10.347, 6.208], [10.162, 10.208, 6.64], [0.714, 2.523, 7.951], [4.682, 3.587, 5.326], [3.867, 2.398, 7.669], [2.664, 9.224, 15.244], [2.034, 1.369, 12.444], [0.279, 1.008, 5.843], [8.728, 1.962, 9.346], [8.577, 8.716, 9.485], [3.622, 2.554, 6.05], [1.447, 7.303, 10.378], [5.521, 0.991, 13.63], [7.424, 8.29, 12.187], [6.201, 0.14, 6.376], [4.479, 6.776, 9.042], [1.755, 8.374, 11.522], [0.693, 1.564, 10.348], [4.22, 1.172, 8.695], [3.344, 1.346, 10.018], [7.399, 4.626, 5.438], [4.439, 8.884, 5.501], [8.222, 4.952, 7.886], [5.248, 6.187, 5.404], [5.839, 1.393, 9.017], [1.017, 6.368, 7.88], [5.783, 4.693, 5.822], [9.318, 7.638, 8.508], [3.215, 8.139, 12.283], [8.68, 3.496, 13.564], [5.864, 7.731, 12.434], [2.108, 0.889, 10.92], [7.804, 1.238, 16.26], [8.778, 4.847, 6.339], [7.382, 9.914, 12.461], [7.301, 9.563, 6.878], [8.658, 9.953, 6.099], [9.299, 2.488, 12.467], [4.959, 10.057, 11.581], [10.303, 7.266, 7.264], [6.831, 1.603, 11.305], [10.142, 0.188, 8.195], [4.367, 7.405, 7.569], [7.108, 2.134, 9.777], [7.586, 9.566, 8.481], [0.325, 8.695, 6.61], [10.347, 1.604, 8.962], [0.586, 2.57, 6.335], [9.409, 2.902, 14.965], [6.732, 8.081, 6.476], [9.45, 9.66, 10.422], [1.902, 9.814, 10.762], [9.136, 9.502, 21.616], [5.636, 6.779, 21.815], [2.137, 8.254, 23.201], [9.089, 5.306, 17.948], [3.878, 1.858, 23.625], [0.383, 0.417, 22.095], [5.629, 4.25, 21.619], [0.383, 5.666, 22.102], [2.236, 5.24, 17.912], [5.638, 8.253, 23.206], [1.522, 4.562, 13.835], [2.753, 10.203, 17.753], [7.384, 0.415, 22.102], [3.839, 0.163, 19.984], [7.382, 1.855, 23.63], [3.963, 2.926, 19.525], [0.386, 9.549, 23.568], [2.134, 6.779, 21.813], [0.35, 2.92, 19.876], [9.095, 4.057, 19.555], [2.133, 1.53, 21.809], [7.236, 6.873, 16.012], [9.13, 3.002, 23.206], [2.12, 9.236, 19.55], [0.357, 8.144, 19.576], [7.321, 0.076, 19.988], [7.386, 1.427, 18.339], [5.556, 5.581, 17.994], [2.131, 3.001, 23.202], [7.389, 9.549, 23.578], [0.4, 6.131, 16.071], [9.126, 10.557, 18.182], [3.886, 7.109, 23.625], [5.645, 0.194, 17.987], [3.853, 5.396, 19.99], [5.676, 4.058, 19.465], [10.741, 1.485, 18.414], [3.798, 6.556, 18.281], [0.383, 1.854, 23.626], [3.884, 5.666, 22.1], [9.135, 6.78, 21.814], [3.964, 1.543, 17.934], [2.134, 3.942, 19.533], [9.133, 1.532, 21.813], [0.291, 6.592, 17.999], [9.155, 7.877, 17.717], [3.888, 9.552, 23.577], [0.387, 7.107, 23.629], [2.022, 2.448, 18.05], [9.012, 9.097, 19.446], [5.641, 9.5, 21.62], [5.634, 1.528, 21.816], [7.386, 5.416, 19.917], [9.137, 8.253, 23.203], [7.383, 5.665, 22.103], [0.4, 5.428, 19.846], [3.888, 8.073, 19.651], [3.883, 0.416, 22.099], [7.374, 4.298, 23.58], [2.14, 9.5, 21.616], [9.187, 5.009, 13.334], [5.63, 3.003, 23.205], [7.09, 8.146, 19.138], [0.624, 0.164, 19.916], [5.502, 9.425, 19.531], [9.125, 4.252, 21.622], [7.388, 7.105, 23.631], [2.131, 4.25, 21.619], [7.469, 6.525, 17.904], [0.376, 4.297, 23.576], [3.879, 4.3, 23.577], [7.326, 2.864, 19.826], [5.986, 2.351, 15.347], [9.907, 0.143, 12.333], [0.242, 6.544, 13.824], [0.756, 3.636, 11.91], [7.104, 3.638, 13.926], [1.191, 3.897, 15.779], [2.036, 7.873, 17.688], [8.325, 8.808, 15.595], [8.328, 7.747, 13.394], [9.103, 2.629, 18.103], [3.318, 0.534, 14.19], [4.412, 8.1, 17.03], [10.728, 1.397, 16.381], [7.118, 5.904, 14.0], [3.822, 1.872, 15.999], [9.359, 0.091, 14.607], [5.818, 2.741, 17.77]]}, "run_times": ["melt and quench of 2 cells with the learned potential PET-MAD, 64 runs (161 atoms): 1,942 to 5,912 s each on 4 vCPUs (AMD EPYC, Intel Xeon).", "r²SCAN relaxation, 128 runs (161 atoms): 113 to 760 s each on 16 vCPUs (AMD EPYC, Intel Xeon).", "HSE06 single point, 4 runs (161 atoms): 579 to 783 s each on 16 vCPUs (AMD EPYC, Intel Xeon)."]}